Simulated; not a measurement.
{"material": "Cd(0001) on Ni₂Si(100) (Co₂Si structure)", "family": "metal films on silicides and a germanide", "design": {"metal": "Cd(0001)", "substrate": "Ni2Si(100)"}, "interface": "Cd(0001) on Ni₂Si(100) (Co₂Si structure)", "metal_structure": "hcp", "model": "A clean film on a clean face, at 0 K. It is strained to a common cell with at least six of its atoms to a layer, and never to a smaller one or a multiple of that, even where the two lattices match, so it usually meets the face at many different sites. The work of adhesion is the work to part them, or twice the metal's surface energy if that is less. The contact angle follows from it by the Young–Dupré equation.", "method": "r²SCAN+rVV10 with PAW at 450 eV, in the DFT code. The learned potential PET-MAD searched for the face's reconstruction and the film's placing, and DFT relaxed the lowest that it found, with the ceramic's lower half held and the film's outer layers rigid. There is no dipole correction. Each material's crystal and surface energy, and an insulator's band edges, were calculated once beforehand, and aren't among this design's timed runs.", "check_against_measurements": {"summary": "No measurement of wetting was found for these crystals, so the values are unchecked. On insulating oxides and halides, the same method's changes were 0.73 J/m² off, against 0.84 for predicting none.", "properties": {}}, "work_of_adhesion_J_per_m2": 0.92, "work_to_part_J_per_m2": 2.03, "work_to_part_before_sides_relax_J_per_m2": 2.36, "work_to_part_by_PET_MAD_J_per_m2": 1.63, "given_back_as_sides_relax_J_per_m2": {"film": 0.18, "ceramic": 0.16}, "contact_angle_degrees": 0, "metal_surface_energy_J_per_m2": 0.46, "ceramic_surface_energy_mean_of_both_faces_J_per_m2": 2.29, "first_layer_above_highest_ceramic_atom_angstrom": 1.8, "first_layer_to_nearest_ceramic_atom": {"Cd–Ni": {"least_angstrom": 2.55, "mean_angstrom": 2.66, "film_atoms": 10, "film_atoms_near_the_least": 10, "near_means_within_angstrom": 0.35}, "Cd–Si": {"least_angstrom": 2.83, "mean_angstrom": 3.11, "film_atoms": 10, "film_atoms_near_the_least": 6, "near_means_within_angstrom": 0.35}}, "in_the_top_angstrom_of_a_cell_of_the_bare_face": "2 Ni and 2 Si", "area_angstrom2": 77.5, "film_principal_strains": [0.0418, -0.0252], "angle_as_laid_between_film_shortest_in_plane_bond_and_face_shortest_repeat_degrees": 13.3, "k_mesh": [3, 3, 1], "crystals": ["Ni₂Si is indexed in Pnma, with a = 4.908 Å, b = 3.693 Å, c = 6.997 Å, as DFT relaxed it. It started from the Crystallography Open Database's entry 2310985, which PET-MAD relaxed first."], "structure_relaxed_by_PET_MAD": {"cell_angstrom": [[3.693, 6.997, 0.0], [-7.386, 6.997, 0.0], [0.0, 0.0, 30.374]], "elements": ["Ni", "Ni", "Ni", "Ni", "Ni", "Ni", "Si", "Si", "Si", "Si", "Si", "Si", "Ni", "Ni", "Ni", "Ni", "Ni", "Ni", "Ni", "Ni", "Ni", "Ni", "Ni", "Ni", "Si", "Si", "Si", "Si", "Si", "Si", "Ni", "Ni", "Ni", "Ni", "Ni", "Ni", "Ni", "Ni", "Ni", "Ni", "Ni", "Ni", "Si", "Si", "Si", "Si", "Si", "Si", "Ni", "Ni", "Ni", "Ni", "Ni", "Ni", "Ni", "Ni", "Ni", "Ni", "Ni", "Ni", "Si", "Si", "Si", "Si", "Si", "Si", "Ni", "Ni", "Ni", "Ni", "Ni", "Ni", "Cd", "Cd", "Cd", "Cd", "Cd", "Cd", "Cd", "Cd", "Cd", "Cd", "Cd", "Cd", "Cd", "Cd", "Cd", "Cd", "Cd", "Cd", "Cd", "Cd", "Cd", "Cd", "Cd", "Cd", "Cd", "Cd", "Cd", "Cd", "Cd", "Cd", "Cd", "Cd", "Cd", "Cd", "Cd", "Cd", "Cd", "Cd", "Cd", "Cd"], "positions_angstrom": [[-2.773, 9.152, 5.5], [0.921, 2.156, 5.5], [0.921, 9.152, 5.5], [-6.466, 6.636, 6.156], [0.921, 6.636, 6.156], [-2.772, 6.636, 6.156], [-2.772, 11.343, 6.143], [0.921, 4.346, 6.143], [-2.772, 4.346, 6.143], [-0.926, 7.923, 6.118], [-4.619, 7.923, 6.118], [-0.926, 0.926, 6.118], [-0.926, 10.128, 6.807], [-4.619, 10.128, 6.807], [-0.926, 3.131, 6.807], [-4.619, 5.539, 7.31], [2.768, 5.539, 7.31], [-0.926, 5.539, 7.31], [-2.772, 8.48, 7.817], [-6.465, 8.48, 7.817], [0.922, 8.48, 7.817], [-2.771, 10.957, 8.434], [0.922, 3.96, 8.434], [-2.771, 3.96, 8.434], [-6.465, 6.26, 8.528], [0.921, 6.26, 8.528], [-2.772, 6.26, 8.528], [-0.924, 9.693, 9.004], [-4.617, 9.693, 9.004], [-0.924, 2.696, 9.004], [-0.925, 7.434, 9.233], [-4.618, 7.434, 9.233], [2.768, 7.434, 9.233], [-4.616, 4.945, 9.813], [-4.616, 11.942, 9.813], [-0.923, 4.945, 9.813], [-2.764, 8.968, 10.277], [0.916, 1.973, 10.269], [0.917, 8.98, 10.267], [-6.459, 6.514, 10.842], [0.911, 6.52, 10.846], [-2.763, 6.512, 10.816], [-2.763, 11.238, 10.976], [0.922, 4.243, 10.983], [-2.774, 4.25, 11.02], [-0.94, 7.699, 11.545], [-4.605, 7.713, 11.502], [2.77, 7.709, 11.542], [-0.921, 10.007, 11.633], [-4.614, 9.999, 11.604], [-0.93, 3.015, 11.609], [-4.578, 5.526, 12.283], [2.765, 5.467, 12.238], [-0.955, 5.471, 12.306], [-2.8, 8.307, 12.808], [-6.427, 8.343, 12.776], [0.9, 8.375, 12.768], [-2.768, 10.812, 13.195], [0.932, 3.805, 13.21], [-2.769, 3.823, 13.266], [-2.758, 13.076, 13.685], [0.93, 5.996, 13.716], [-2.796, 6.007, 13.882], [-0.921, 9.578, 13.894], [-4.619, 9.591, 13.863], [-0.9, 2.571, 13.86], [-0.919, 7.262, 14.115], [-4.635, 7.349, 14.304], [2.75, 7.309, 14.031], [-4.694, 4.809, 14.615], [-4.557, 11.81, 14.596], [-0.879, 4.72, 14.712], [-2.518, 8.323, 15.858], [-2.778, 11.084, 16.47], [-6.011, 11.902, 16.688], [-0.731, 13.261, 16.861], [-3.694, 13.86, 16.477], [-6.487, 14.904, 15.913], [-1.508, 16.059, 16.544], [-4.254, 16.745, 16.681], [0.519, 10.735, 16.361], [-4.945, 20.005, 16.956], [-0.212, 8.78, 18.623], [-0.966, 11.498, 19.391], [-3.869, 12.311, 19.233], [1.244, 13.751, 19.48], [-1.697, 14.426, 19.413], [-4.65, 15.124, 19.333], [-3.141, 9.477, 18.98], [-2.418, 17.243, 19.345], [-5.425, 17.906, 19.381], [-6.801, 13.096, 19.402], [-1.99, 8.342, 22.089], [-2.729, 11.14, 22.089], [-5.683, 11.84, 22.089], [-0.513, 13.239, 22.089], [-3.467, 13.939, 22.089], [-6.422, 14.638, 22.089], [-1.251, 16.038, 22.089], [-4.206, 16.738, 22.089], [0.226, 10.441, 22.089], [-4.944, 19.536, 22.089], [-0.266, 8.808, 24.874], [-1.005, 11.607, 24.874], [-3.96, 12.306, 24.874], [1.211, 13.706, 24.874], [-1.744, 14.405, 24.874], [-4.698, 15.105, 24.874], [-3.221, 9.508, 24.874], [-2.482, 17.204, 24.874], [-5.437, 17.904, 24.874], [-6.914, 13.006, 24.874]]}, "structure_relaxed_by_DFT": {"cell_angstrom": [[3.693, 6.997, 0.0], [-7.386, 6.997, 0.0], [0.0, 0.0, 30.374]], "elements": ["Ni", "Ni", "Ni", "Ni", "Ni", "Ni", "Si", "Si", "Si", "Si", "Si", "Si", "Ni", "Ni", "Ni", "Ni", "Ni", "Ni", "Ni", "Ni", "Ni", "Ni", "Ni", "Ni", "Si", "Si", "Si", "Si", "Si", "Si", "Ni", "Ni", "Ni", "Ni", "Ni", "Ni", "Ni", "Ni", "Ni", "Ni", "Ni", "Ni", "Si", "Si", "Si", "Si", "Si", "Si", "Ni", "Ni", "Ni", "Ni", "Ni", "Ni", "Ni", "Ni", "Ni", "Ni", "Ni", "Ni", "Si", "Si", "Si", "Si", "Si", "Si", "Ni", "Ni", "Ni", "Ni", "Ni", "Ni", "Cd", "Cd", "Cd", "Cd", "Cd", "Cd", "Cd", "Cd", "Cd", "Cd", "Cd", "Cd", "Cd", "Cd", "Cd", "Cd", "Cd", "Cd", "Cd", "Cd", "Cd", "Cd", "Cd", "Cd", "Cd", "Cd", "Cd", "Cd", "Cd", "Cd", "Cd", "Cd", "Cd", "Cd", "Cd", "Cd", "Cd", "Cd", "Cd", "Cd"], "positions_angstrom": [[-2.773, 9.152, 5.5], [0.921, 2.156, 5.5], [0.921, 9.152, 5.5], [-6.466, 6.636, 6.156], [0.921, 6.636, 6.156], [-2.772, 6.636, 6.156], [-2.772, 11.343, 6.143], [0.921, 4.346, 6.143], [-2.772, 4.346, 6.143], [-0.926, 7.923, 6.118], [-4.619, 7.923, 6.118], [-0.926, 0.926, 6.118], [-0.926, 10.128, 6.807], [-4.619, 10.128, 6.807], [-0.926, 3.131, 6.807], [-4.619, 5.539, 7.31], [2.768, 5.539, 7.31], [-0.926, 5.539, 7.31], [-2.772, 8.48, 7.817], [-6.465, 8.48, 7.817], [0.922, 8.48, 7.817], [-2.771, 10.957, 8.434], [0.922, 3.96, 8.434], [-2.771, 3.96, 8.434], [-6.465, 6.26, 8.528], [0.921, 6.26, 8.528], [-2.772, 6.26, 8.528], [-0.924, 9.693, 9.004], [-4.617, 9.693, 9.004], [-0.924, 2.696, 9.004], [-0.925, 7.434, 9.233], [-4.618, 7.434, 9.233], [2.768, 7.434, 9.233], [-4.616, 4.945, 9.813], [-4.616, 11.942, 9.813], [-0.923, 4.945, 9.813], [-2.761, 9.033, 10.296], [0.92, 2.037, 10.284], [0.917, 9.044, 10.286], [-6.459, 6.55, 10.821], [0.909, 6.552, 10.833], [-2.766, 6.543, 10.807], [-2.766, 11.297, 11.024], [0.922, 4.297, 11.017], [-2.773, 4.302, 11.057], [-0.942, 7.75, 11.513], [-4.608, 7.763, 11.464], [2.767, 7.753, 11.51], [-0.921, 10.059, 11.64], [-4.613, 10.046, 11.612], [-0.926, 3.059, 11.612], [-4.589, 5.602, 12.307], [2.772, 5.54, 12.251], [-0.958, 5.54, 12.314], [-2.806, 8.305, 12.805], [-6.427, 8.349, 12.764], [0.901, 8.379, 12.765], [-2.773, 10.832, 13.212], [0.936, 3.839, 13.207], [-2.774, 3.853, 13.268], [-2.762, 13.093, 13.72], [0.93, 6.034, 13.721], [-2.798, 6.039, 13.885], [-0.929, 9.596, 13.885], [-4.624, 9.61, 13.862], [-0.9, 2.607, 13.846], [-0.918, 7.301, 14.136], [-4.638, 7.372, 14.33], [2.754, 7.353, 14.058], [-4.69, 4.804, 14.63], [-4.577, 11.829, 14.606], [-0.876, 4.739, 14.707], [-2.472, 8.307, 15.942], [-2.797, 11.078, 16.457], [-5.954, 11.868, 16.757], [-0.722, 13.245, 16.848], [-3.658, 13.89, 16.484], [-6.492, 14.842, 15.994], [-1.468, 16.054, 16.581], [-4.258, 16.742, 16.677], [0.51, 10.697, 16.373], [-4.922, 19.93, 16.979], [-0.136, 8.793, 18.725], [-0.939, 11.53, 19.35], [-3.842, 12.343, 19.22], [1.221, 13.777, 19.395], [-1.699, 14.433, 19.383], [-4.637, 15.136, 19.342], [-3.093, 9.522, 19.005], [-2.388, 17.236, 19.311], [-5.392, 17.923, 19.366], [-6.797, 13.093, 19.376], [-1.996, 8.342, 21.939], [-2.734, 11.14, 21.939], [-5.689, 11.84, 21.939], [-0.518, 13.239, 21.939], [-3.473, 13.939, 21.939], [-6.428, 14.639, 21.939], [-1.257, 16.038, 21.939], [-4.212, 16.738, 21.939], [0.22, 10.441, 21.939], [-4.95, 19.536, 21.939], [-0.272, 8.808, 24.724], [-1.011, 11.607, 24.724], [-3.965, 12.306, 24.724], [1.205, 13.706, 24.724], [-1.75, 14.406, 24.724], [-4.704, 15.105, 24.724], [-3.227, 9.508, 24.724], [-2.488, 17.204, 24.724], [-5.443, 17.904, 24.724], [-6.92, 13.006, 24.724]]}, "work_of_adhesion_is_capped": "The calculated work to part is larger than the metal's own work of cohesion, so the work of adhesion is the latter. The work to part is the interface's, and a margin of under about 0.1 J/m² doesn't settle which would break first.", "run_times": ["search of a film's placings with PET-MAD (112 atoms): 84 s on 16 vCPUs (AMD EPYC).", "r²SCAN+rVV10 relaxation of a slab, 5 runs (40 to 112 atoms): 55 to 431 s each on 16 vCPUs (AMD EPYC)."]}